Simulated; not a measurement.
{"property": "migration barrier of a dopant or an impurity", "host": "SiO2", "host_structure": "α-quartz", "guest": "Zn", "defect": "interstitial Zn", "charge": 2, "unpaired_electrons": 0, "choice_of_charge": "A rough first look in r²SCAN tried the charges +2 and 0. This one was taken as the lowest of those over part of the gap. It needn't be the stable one at a given Fermi level.", "definition": "The highest point of the lowest path that was found on which the guest can travel without end in at least one direction, counted from the defect's lowest form (a form is a relaxed local minimum), at a fixed charge and spin. As for diffusion in equilibrium, the path needn't pass through that form, though a guest that starts there has to get out of it first. The guest may take a host atom's site while that atom stays beside it (within 3.3 Å for the lowest form, unless the path has a lower one, and about 4.7 Å on the way, or 0.3 Å more in the larger cell). It leaves out the energy to form the defect, and any trapping at others.", "method": "Plane-wave PAW DFT in our DFT code, on the host's r²SCAN lattice, with the supercell fixed and all atoms free. Forms were relaxed from many starts and joined by climbing-image elastic bands, in r²SCAN at 420 eV, in 72 sites with one mean-value k-point. The search then went on from its low forms and hops in 243 sites with the Γ point. In all it took 65 relaxations and 24 bands in r²SCAN. r²SCAN's barrier is from single points on the deciding structures, at 520 eV with one mean-value k-point. HSE06's adds to each of those the change from r²SCAN to HSE06 in the 72-site cell, where both relaxed the forms and the bands. HSE06 had no search of its own. The barrier has no spin polarisation. Single points at 420 eV, with the searches' k-points, then tested the lowest form and the highest saddle against r²SCAN's triplet and, if that lay under 2.5 eV above, against a start with opposite spins. Warnings about magnetism can come from those. A charged cell has a uniform background, and no correction, which would nearly cancel in a barrier. There is no zero-point, thermal, spin–orbit or added dispersion term.", "known_errors": "Against measured barriers of interstitials, r²SCAN missed 13 in covalent semiconductors, mostly silicon, by 0.11 eV on average (at worst 0.75 too low); 5 of H, Li and He in TiO₂, SnO₂ and In₂O₃ by 0.42 eV on average (at worst 1.15 too low); and 10 loosely measured ones, most in nitrides, by 0.43 eV on average (at worst 1.15 too low). HSE06 did about as well. None was of a halogen or in HfO₂, ZrO₂ or Al₂O₃, and a measured barrier can include trapping or be along a harder direction. The search can miss a lower form or path. A second one, with other random starts and twice the effort, moved 3 of 97 barriers by over 0.1 eV. VASP, on the same structures, came within 0.02 eV of 18 r²SCAN barriers of closed-shell defects in hosts with a gap, on average, and 0.11 at worst.", "migration_barrier_eV": {"r2SCAN": 0.1, "HSE06": 0.11}, "r2SCAN_barrier_is_for_travel": "along [0 0 1]", "directions": {"about": "These are r²SCAN's as relaxed, and those by extent count from form A. Directions and planes are in the conventional cell, and stand for their equivalents, which together may span more dimensions than one path does. All but the lowest had a lighter search, and so are upper bounds.", "r2SCAN_barriers_by_extent_of_travel_eV": {"along [0 0 1]": 0.1, "in all three dimensions": 1.31}}, "path": {"about": "Structures and energies here are r²SCAN's as relaxed, before the final single points, and energies count from form A. A letter stands for all of a form's copies by symmetry, and a hop may be taken either way. Up to five of the lowest forms are listed, with those on the path. Other atoms than those named may lie well off their sites.", "forms": {"A": {"r2SCAN_energy_eV": 0.0, "is": "Zn between the sites. Nearest to the guest are 4 O at 1.97 to 1.99 Å."}, "B": {"r2SCAN_energy_eV": 0.31, "is": "Zn between the sites. Nearest to the guest are 2 O at 2.01 Å and 4 O at 2.22 to 2.28 Å."}}, "hops": [{"hop": 1, "between": ["A", "A"], "largest_moves": "Zn by 1.9 Å", "r2SCAN_energies_along_it_eV": [0.0, 0.04, 0.1, 0.04, 0.0], "is_the_highest": true}], "a_sequence_of_hops_that_repeats": [1], "at_the_highest_saddle": "Nearest to the guest are 2 O at 1.94 Å, 2 O at 2.21 Å and 2 O at 2.42 to 2.43 Å."}, "r2SCAN_as_relaxed_by_sites_in_the_supercell_eV": {"72": 0.1, "243": 0.1, "72, for the larger cell's form and saddle": 0.1}, "structures": {"about": "The cells are the host's r²SCAN ones. The atoms are those within 4.5 Å of the guest, in Å from it, as r²SCAN relaxed them. The saddle needn't lie beside the lowest form.", "space_group": "P3_221 (154)", "conventional_cell_ang": [[4.921, 0.0, 0.0], [-2.46, 4.262, 0.0], [0.0, 0.0, 5.416]], "supercell_ang": [[-7.381, 12.785, 0.0], [-7.381, -12.785, 0.0], [0.0, 8.523, 16.249]], "lowest_form": ["Zn 0.00 0.00 0.00", "O 0.16 1.86 -0.62", "O -1.67 0.80 0.68", "O 0.21 -1.68 -1.02", "O 1.35 -1.00 1.07", "Si -1.32 2.31 0.04", "Si 1.36 -2.33 0.03", "O -1.67 -0.54 -2.36", "Si -1.25 -2.00 -1.82", "Si 2.35 0.10 1.87", "O 1.31 1.19 2.43", "Si 1.27 2.38 -1.80", "Si -2.67 0.10 1.86", "O 1.30 1.17 -2.85", "O -2.21 -2.47 -0.62", "O 3.24 0.70 0.69", "O -1.65 -0.52 2.92", "O -2.28 2.71 -1.14", "O -1.18 3.33 1.22", "O 2.75 -2.50 -0.67", "O 0.81 -3.63 0.74", "O -3.54 -1.01 1.12", "O 2.66 2.59 -1.05", "O 3.18 -0.54 -2.38", "O -1.10 -3.01 2.44", "Si 2.26 0.07 -3.57", "Si -1.18 -1.91 3.64", "Si -3.68 -2.19 0.01", "Si 3.75 2.11 0.05", "O -1.08 -3.06 -2.97", "Si -2.62 0.07 -3.56", "O 3.18 -0.60 3.03", "Si 1.27 2.32 3.64", "O 0.70 3.74 -2.40"], "highest_saddle": ["Zn 0.00 0.00 0.00", "O 0.29 -1.90 -0.27", "O 0.29 1.90 0.27", "O -1.51 0.67 1.46", "O -1.51 -0.67 -1.46", "O 1.33 -0.96 1.79", "O 1.33 0.96 -1.79", "Si -1.19 -2.22 -0.98", "Si -1.19 2.22 0.98", "Si 1.41 -2.35 0.91", "Si 1.41 2.35 -0.91", "O -2.16 -2.66 0.19", "O -2.17 2.66 -0.19", "Si 2.32 0.05 2.66", "Si 2.32 -0.05 -2.66", "Si -2.50 0.02 2.66", "Si -2.50 -0.02 -2.66", "O 3.30 -0.66 -1.54", "O 3.30 0.66 1.54", "O 1.37 1.18 3.29", "O 1.37 -1.18 -3.29", "O 2.83 -2.55 0.23", "O 2.83 2.55 -0.23", "O -1.07 3.22 2.20", "O -1.07 -3.22 -2.20", "O -3.38 -1.11 1.95", "O -3.38 1.11 -1.95", "O 0.90 -3.64 1.66", "O 0.90 3.65 -1.66", "O -1.55 -0.60 3.80", "O -1.55 0.60 -3.80", "Si -3.60 -2.30 0.88", "Si -3.60 2.30 -0.88", "Si 3.86 -2.05 -0.93", "Si 3.86 2.05 0.93"]}, "warnings_in_any_run_including_those_set_aside": {"cutoff_below_recommended": "The cutoff of 420 eV is below the recommended 500 eV.", "neb_end_point": "The first end point is at least 0.249 eV higher than another geometry on the same side of the energy maximum, so the barrier from this end point is underestimated.", "lost_moment": "An atom or the cell lost its initial magnetic moment."}, "run_times": ["a first look at one charge, with several r²SCAN relaxations side by side, in our DFT code (73 atoms): 80 s on 16 vCPUs (AMD EPYC).", "a stretch of the search, which is many r²SCAN relaxations and elastic bands, in our DFT code, 2 runs (73 to 244 atoms): 878 to 1,705 s each on 16 vCPUs (AMD EPYC).", "r²SCAN single point, in our DFT code, 2 runs (73 atoms): 12 to 13 s each on 16 vCPUs (AMD EPYC).", "r²SCAN single point, at the higher cutoff and on the finer mesh, in our DFT code, 2 runs (244 atoms): 54 to 56 s each on 16 vCPUs (AMD EPYC).", "relaxations in r²SCAN and then in HSE06, in our DFT code (73 atoms): 59 s on 16 vCPUs (AMD EPYC).", "elastic bands in r²SCAN and then in HSE06, with their ends' relaxations, in our DFT code (73 atoms): 206 s on 16 vCPUs (AMD EPYC).", "HSE06 single point, in our DFT code (73 atoms): 27 s on 16 vCPUs (AMD EPYC).", "r²SCAN single points that test a closed shell against spin-polarised states, in our DFT code, 3 runs (73 to 244 atoms): 36 to 142 s each on 16 vCPUs (AMD EPYC)."]}